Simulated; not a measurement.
{"formula": "Hf2CrMn3", "space_group": "R-3m", "property": "relaxed structure and formation energy", "method": {"name": "r²SCAN", "program": "dft", "known_error": "On magnetic metals in our tests, it missed measured formation enthalpies by 0.08 eV per atom and volumes by 2% on average. Its competing phases and elements may have used any of our builds. Put on one zero, their energies agreed within 0.13 meV per atom in nine of ten, but about one magnetic run in fifty ended in another state."}, "notes": ["A learned potential took the relaxation's first steps, and DFT finished it. No distortion of lower symmetry was looked for, except any that an order of spins or orbitals brings, so the crystal may be unstable against one.", "The values with spin–orbit coupling rest on a further run, with no atom moved and the spins started along c. All the others leave it out.", "The hull is built from a list of measured and predicted phases of these elements, in the same method. Most of those were relaxed by a learned potential and then loosely by DFT, which in a few left the potential's cell as it was.", "In our tests the cohesive energies of 22 transition metals missed by 0.4 eV per atom on average, and a compound carries its elements' errors in proportion.", "The states at the Fermi level are averaged over about 0.1 eV.", "Our list of phases has no other structure of this formula, so none was compared.", "r²SCAN puts the magnetic metals Cr, Fe and Co too low in energy beside many of their compounds, so one that has been made can seem unstable, most of all where that element is among its competing phases. In our tests, the formation energies of CoSb, Co₂P, Zr₂Co, HfCo₂, FeGe, FeSi and Cr₃Si lay about 0.1 to 0.2 eV per atom above measured ones, but those of Pt's alloys with Cr or Fe (CrPt₃, FePt, FePt₃ and Fe₃Pt) lay about as far below.", "r²SCAN can give a metal moments that are too large, or that the real one lacks, and can choose the wrong order."], "structure": {"cell": {"a": 5.189, "c": 11.98}, "sites": [["Hf", "6c", 0, 0, 0.3754], ["Cr", "3a", 0, 0, 0], ["Mn", "9d", 0.5, 0, 0.5]], "relaxed_in": "r²SCAN", "before_relaxation": {"source": "a calculated one from the Alexandria database", "space_group": "R-3m", "cell": {"a": 5.058, "c": 11.744}, "sites": [["Hf", "6c", 0, 0, 0.3738], ["Cr", "3a", 0, 0, 0], ["Mn", "9d", 0.5, 0, 0.5]]}}, "values": {"formation_energy_eV_per_atom": -0.145, "energy_above_hull_meV_per_atom": 0, "cohesive_energy_eV_per_atom": 4.46, "band_gap_eV": 0.0, "states_at_fermi_level_per_eV_per_atom": 0.58, "unenhanced_sommerfeld_coefficient_mJ_per_K2_per_mol_of_atoms": 1.37, "density_g_per_cm3": 10.23, "volume_Å3_per_atom": 15.52, "magnetic_order": "ferrimagnetic", "kind_of_order_is_decided_in_this_method": true, "net_moment_μB_per_formula_unit": 3.5, "formation_energy_with_spin_orbit_eV_per_atom": -0.149, "band_gap_with_spin_orbit_eV": 0.0, "states_at_fermi_level_with_spin_orbit_per_eV_per_atom": 0.57, "dimensions_of_bonding": 3, "is_polar": false, "nearest_neighbours_Å": {"Cr–Mn": 2.5, "Hf–Mn": 2.91}, "neighbours": {"Hf": "9 Mn (3 at 2.91 and 6 at 2.99 Å), 4 Hf (1 at 2.99 and 3 at 3.16 Å) and 3 Cr at 3.04 Å", "Cr": "6 Mn at 2.50 Å and 6 Hf at 3.04 Å [icosahedron]", "Mn": "2 Cr at 2.50 Å, 4 Mn at 2.59 Å and 6 Hf (2 at 2.91 and 4 at 2.99 Å) [icosahedron]"}, "lowest_mixture_of_other_formulas": [{"formula": "HfMn2", "space_group": "P6_3/mmc", "share_of_atoms": 0.75, "formation_energy_eV_per_atom": -0.192, "structure_is_from": "the Materials Project"}, {"formula": "Cr", "share_of_atoms": 0.167}, {"formula": "Hf", "share_of_atoms": 0.083}], "energy_above_that_mixture_meV_per_atom": -1}, "notes_on_the_results": {"notes": ["The formation energy is relative to hcp Hf, antiferromagnetic bcc Cr and antiferromagnetic δ-Mn (lower in r²SCAN than its usual form).", "The relaxed crystal is itself among the listed phases, one from Alexandria."]}, "run_times": {"relaxation_and_ground_state": ["The learned potential PET-OMat, first guess at the structure, which DFT may not use (6 atoms): 11 s on 4 vCPUs (AMD EPYC).", "r²SCAN single point, 3 runs (6 atoms, spin-polarised): from 20 s (5×5×5 k-mesh) to 38 s (400 k-points, light settings) on 4 vCPUs (AMD EPYC), summing to 94 s.", "r²SCAN relaxation, 3 runs (spin-polarised): from 15 s (6 atoms, 8×8×8 k-mesh, 6 steps) to 54 s (12 atoms, 200 k-points, 6 steps) on 16 vCPUs (AMD EPYC), summing to 1.7 min.", "r²SCAN single point, 14 runs: from 7 s (6 atoms, 7×7×7 k-mesh, light settings) to 51 s (12 atoms, 242 k-points, spin-polarised, light settings) on 4 vCPUs (AMD EPYC), summing to 4.9 min.", "r²SCAN single point, 6 runs (spin-polarised): from 16 s (12 atoms, 200 k-points, light settings) to 31 s (12 atoms, 216 k-points, light settings) on 16 vCPUs (AMD EPYC), summing to 2.1 min.", "r²SCAN single point with band energies (6 atoms, 10×10×10 k-mesh, bands at 247 k-points, spin-polarised): 14 s on 16 vCPUs (AMD EPYC).", "r²SCAN single point with density of states (6 atoms, 6×6×6 k-mesh, 12×12×12 k-mesh for the density of states, spin-polarised): 11 s on 16 vCPUs (AMD EPYC).", "r²SCAN+SOC single point with density of states (6 atoms, 6×6×6 k-mesh, 12×12×12 k-mesh for the density of states): 20 s on 16 vCPUs (AMD EPYC).", "Together these used 1.7 vCPU-hours."]}}